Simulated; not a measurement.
{"formula": "LaPd4Se2", "space_group": "P4_2/mnm", "property": "orbital make-up of the electronic states", "method": {"name": "r²SCAN, with Löwdin's projections of the states", "program": "our DFT code", "known_error": "In our tests on 61 crystals, our DFT code and VASP agreed within 0.05 eV on a centre and 1 point on a share nine times in ten, but another choice of orbitals often changes a share by 10 to 60% of itself, and typically moves a centre by 0.1 eV, or by 0.3 for an early metal's d and 0.7 for a metal's p."}, "notes": ["Our DFT code projects the states on free atoms' orbitals, made orthogonal by Löwdin's method, and our own script averages over energy, so counts and shares are approximate.", "A shell's centre is the mean energy of the middle 80% of its filled states, over all its element's atoms, and its marks are the means around their 10% and 90% points. Its count includes its share of the bonds, so a formally empty shell has one too.", "Energies are from the Fermi level, and states are counted down to −12 eV, or −17 for La 5d and Se 4p. A shell may have gaps between its marks, so its centre is a mean and needn't be a level. Weight in a distant band can pull a mark far out, and the centre too.", "Densities of states are of both spins, and are converged to about 5%, except beside narrow peaks and in dips. Those at the Fermi level are averaged over about 0.1 eV, so beside a steep edge they take in its tail.", "The rest of the states lies in shells that aren't named, such as most elements' outer s, or in no orbital, as between the atoms. Most metals' empty p shells aren't projected on, so their neighbours' counts and shares take in part of that weight.", "The d shell of La is wide enough to take in part of the neighbours' states, so its weight in the filled states and at the Fermi level can be too high.", "The f shell of La is empty in the free atom, so its count is mixed in from other states, and its weight in the filled states and at the Fermi level depends much on the projection.", "These states are calculated without spin–orbit coupling, which would split Se 4p."], "values": {"filled_shells": {"La 5d": {"electrons_per_atom": 2.0, "centre_eV": -3.39, "lower_mark_eV": null, "upper_mark_eV": -0.7}, "La 4f": {"electrons_per_atom": 0.2, "centre_eV": -1.87, "lower_mark_eV": -5.1, "upper_mark_eV": -0.3}, "Pd 4d": {"electrons_per_atom": 9.3, "centre_eV": -2.65, "lower_mark_eV": -4.9, "upper_mark_eV": -1.0}, "Se 4p": {"electrons_per_atom": 4.3, "centre_eV": -4.85, "lower_mark_eV": -6.5, "upper_mark_eV": -1.0}}, "states_at_the_fermi_level_per_eV_per_atom": 0.51, "mean_states_per_eV_per_atom_in_ranges_from_the_fermi_level": {"−1.5 to 0 eV": 0.98, "−0.3 to 0 eV": 0.6, "0 to 0.3 eV": 0.35, "0 to 1.5 eV": 0.32}, "shares_at_the_fermi_level_percent": {"Pd 4d": 63, "Se 4p": 21, "La 5d": 7, "La 4f": 2, "the rest": 7}, "states_at_the_fermi_level_per_eV_per_atom_of_its_element": {"La 5d": 0.26, "La 4f": 0.068, "Pd 4d": 0.56, "Se 4p": 0.37}}, "structure": {"cell": {"a": 7.821, "c": 4.185}, "sites": [["La", "2a", 0, 0, 0], ["Pd", "8i", 0.1503, 0.5995, 0], ["Se", "4f", 0.2838, 0.2838, 0]], "relaxed_in": "r²SCAN", "starting_structure": "a calculated one from the Alexandria database"}, "ground_state": {"method": "r²SCAN", "program": "our DFT code", "energy_above_hull_meV_per_atom": 71, "magnetic_order": "none"}, "notes_on_the_results": {"notes": ["Part of La 5d lies far down, among the s bands, which pull its lower mark down to −9.4 eV, so that isn't given as a value.", "Within 1.5 eV of the Fermi level the density of states, per eV and atom and averaged over about 0.1 eV, is highest (1.88) at −1.40 eV. Within 1.5 eV of the Fermi level it is lowest (0.21) at +0.35 eV."]}, "run_times": {"this_property": ["Our DFT code, r²SCAN single point with density of states (14 atoms, 225 k-points, 1,296-point k-mesh for the density of states): 58 s on 16 vCPUs (Intel Xeon)."]}}